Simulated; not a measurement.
{"formula": "Zn2SiO4", "space_group": "Pnma", "property": "point defect", "of": {"defect": "Zn vacancy"}, "method": {"name": "HSE06 supercell at one k-point, with the atoms held where r²SCAN left them after a search in PBEsol, and corrected for its size", "program": "VASP 6.6.1, with our DFT code for the band gap and the permittivities, and pydefect 0.10.1 for the correction", "known_error": "This sort of defect wasn't checked systematically, but donors' levels deeper than 0.1 eV were 0.3 eV from measured ones on average, and anion vacancies' 0.5 eV; it binds localised holes less deeply than our study in r²SCAN, by up to 2 eV in the widest gaps."}, "notes": ["Charges from +4 to −2 were calculated, in a supercell of 112 atoms whose images lie 12.1 Å apart. There, at one mean-value k-point, away from Γ, VASP relaxed 55 defect structures with PBEsol, and then, with r²SCAN, the best at each charge that the defect held. A relaxation stops, often at its first step in the second functional, once it is predicted to gain under 4 meV more in the first or 8 meV in the second, and that gain is counted. One that runs out of steps may have up to 50 meV left. The size correction (after Kumagai and Oba) uses a static permittivity of 6.2 to 6.8 by axis.", "The remaining notes are on the crystal's structure and ground state.", "The measured crystal that matches it was made under high pressure, and may be only metastable at normal pressure.", "A real form can lie above another if it is made at high pressure or temperature. DFT can also misrank two forms, as r²SCAN puts rutile above anatase, and hcp Co above bcc.", "The gap in r²SCAN is typically 20 to 30% too narrow, by our tests."], "caution": "Some of these results are doubtful; see the notes after them.", "values": {"stable_charges": null, "transition_levels": null}, "structure": {"cell": {"a": 10.279, "b": 6.657, "c": 5.064}, "sites": [["Zn", "8d", 0.156, 0.0004, 0.1755], ["Si", "4c", 0.4079, 0.25, 0.1767], ["O", "4c", 0.0606, 0.25, 0.2383], ["O", "4c", 0.3878, 0.25, 0.8567], ["O", "8d", 0.1629, 0.5497, 0.795]], "relaxed_in": "r²SCAN", "starting_structure": "a measured one from the Crystallography Open Database"}, "ground_state": {"method": "r²SCAN", "program": "our DFT code", "energy_above_hull_meV_per_atom": 14, "magnetic_order": "none"}, "notes_on_the_results": {"notes": ["VASP then ran HSE06 on five of the defect's structures and on the perfect cell, with the atoms held. Those are the states that were stable in r²SCAN or might become so, and the hybrid hasn't tested any other charge. The valence-band top is the perfect cell's highest level, moved by r²SCAN's step from its k-point to the true top, and the gap of 4.7 eV is HSE06's by our DFT code.", "Its levels in HSE06 aren't settled, since not every run finished soundly.", "Counting from the valence-band top, the study from r²SCAN's energies, in the same gap, has (+2/−1) unsettled at 0.35 eV; (−1/−2) at 2.36 eV. That study's energy at a charge of −1 isn't plain r²SCAN's, whose self-interaction tends to spread a carrier. The trapped hole's energy is taken from its orbital, as calculated in the same structure without that carrier. Not all of that study's levels are settled.", "These further numbers aren't settled. By HSE06's own states, at +2, +1, −1 and −2, (+2/−1) lies 0.65 eV above the valence-band top, and (−1/−2) lies 1.62 eV above the valence-band top.", "The remaining notes are on the crystal's structure and ground state.", "The crystal lies 14 meV per atom above another structure of this formula, a measured one (COD 9007627) in space group R-3."]}, "run_times": {"this_property": ["Our DFT code, r²SCAN single point (28 atoms, 36 k-points): 15 s on 4 vCPUs (AMD EPYC).", "Our DFT code, HSE06 single point (28 atoms, 18 k-points): 49 s on 16 vCPUs (AMD EPYC).", "Our DFT code, r²SCAN single point with band energies (28 atoms, 64 k-points, bands at 4 k-points): 20 s on 4 vCPUs (AMD EPYC).", "Our DFT code, r²SCAN DFPT Γ-point phonons, permittivity and Born charges with their ground state (28 atoms, 36 k-points, further k-points of its own for the field's response): 82 s on 16 vCPUs (AMD EPYC).", "pydefect, finite-size charge corrections, 62 runs: 2 to 4 s each on 4 vCPUs, summing to 2.7 min.", "Its runs, timed or not, include those on the perfect crystal, and the semilocal search for the defect's structures."]}}